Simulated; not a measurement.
{"formula": "Ag3Zn3Ga2", "space_group": "C2/m", "property": "optical response and colour of a metal", "method": {"name": "r²SCAN", "program": "dft", "known_error": "In our tests on 21 metals, its reflectance near 633 nm missed the measured one by 4 percentage points in the median, but by 19 to 28 in copper, TiN and AuAl₂, and in an earlier test by 38 in VN."}, "notes": ["The spectrum is that of independent particles, without local fields or spin–orbit coupling. The free electrons' damping isn't calculated, but taken as 0.1 eV. The transitions between bands are smeared by 0.1 eV, and their lifetimes, which would smooth peaks and dips, are left out.", "A reflectance is a flat surface's at normal incidence, and the colour is that of its mirror reflection in daylight. They and ε are means over polarisations. The film is free-standing and has that mean ε, and the sunlight is AM1.5G. The sphere is far smaller than the wavelength, and a value for a range is a mean over photon energy.", "r²SCAN puts the filled d bands of Ag too high, so any transitions from them begin too low, in a true metal by some tenths of an eV.", "The lowest plasmon is taken as the first energy at which ε₁ rises through zero with an ε₂ under 2, or under 5 if that zero is sharp. The strongest peak of energy loss can lie far higher. Over 8 eV ε₁ often grazes zero, so the plasmon can be many eV wide, and another zero could have counted. Its energy hasn't been tested against measurement."], "structure": {"cell": {"a": 17.581, "b": 3.31, "c": 4.445, "beta": 91.83}, "sites": [["Ag", "2a", 0, 0, 0], ["Ag", "4i", 0.1202, 0, 0.5255], ["Zn", "2d", 0, 0.5, 0.5], ["Zn", "4i", 0.3785, 0, 0.966], ["Ga", "4i", 0.2525, 0, 0.2493]], "relaxed_in": "r²SCAN", "starting_structure": "a calculated one from the Alexandria database"}, "values": {"unscreened_plasma_energy_of_free_electrons_eV": 7.76, "least_unscreened_plasma_energy_over_polarisations_eV": 7.41, "polarisation_of_plasmon_and_onset": "none, as they are those of the mean ε", "lowest_plasmon_eV": 11.59, "interband_onset_eV": null, "reflectance_percent": {"450 nm": 75, "550 nm": 75, "633 nm": 77, "650 nm": 77}, "permittivity_at_633_nm": {"ε1": -23, "ε2": 21}, "interband_ε2": {"0.5 eV": 77, "0.75 eV": 73, "1 eV": 53, "1.25 eV": 38, "1.5 eV": 28, "2 eV": 20, "3 eV": 11, "5 eV": 3.0}, "plasmonic_quality_−ε1/ε2_at_633_nm": 1.1, "colour_CIELAB": {"L*": 90, "a*": 1, "b*": 1, "C*": 1}, "sunlight_absorbed_by_an_opaque_piece_percent": 20, "daylight_through_a_10_nm_film_percent": 18, "width_of_hyperbolic_range_eV": 0.0, "absorption_of_a_small_sphere_in_water_um2_per_um3": {"400 to 700 nm": 9.3, "700 to 1350 nm": 2.4}, "mean_interband_ε2_from_800_to_2500_nm": 53}, "ground_state": {"method": "r²SCAN", "program": "dft", "energy_above_hull_meV_per_atom": 59, "magnetic_order": "none"}, "notes_on_the_results": {"notes": ["The free electrons' plasma energy is 7.76 eV (8.0 at 39° from c, 7.9 along b and 7.4 at 37° from a). With the transitions between bands, the lowest plasmon lies at 11.59 eV, where the mean ε₁ rises through zero and ε₂, with the free electrons' part, is 1.2.", "The mean ε₂ of the transitions between bands is already over 1 at 0.3 eV, the lowest energy that is looked at, so no onset is given. A clear window, in which it stays under 1 just above the plasmon, is looked for only where the plasmon lies under 5 eV.", "At 633 nm, by axis, ε is −31 + 17i along b, −28 + 22i at 22° from c and −10 + 24i at 20° from a. Depending on the polarisation, the reflectance runs from 66 to 85%, a contrast of 19 points.", "The absorption of a small sphere of it in water has no strong, clear peak between 0.5 and 5 eV, but rises to 180 μm² per μm³ by 5 eV. The sphere's plasmon needs ε₁ near −3.5 and a small ε₂."]}, "run_times": {"this_property": ["r²SCAN single point with independent-particle optics (8 atoms, 450 k-points, 225-point k-mesh for the optics, 102 bands, k·p interpolation between the k-points): 79 s on 4 vCPUs (AMD EPYC)."]}}